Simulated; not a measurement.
{"formula": "ZrTi2O6", "space_group": "Cm", "property": "relaxed structure and formation energy", "method": {"name": "r²SCAN", "program": "dft", "known_error": "On oxides and halides in our tests, it missed measured formation enthalpies by 0.07 eV per atom and volumes by 1% on average. Its competing phases and elements may have used any of our builds. Put on one zero, their energies agreed within 0.13 meV per atom in nine of ten, but about one magnetic run in fifty ended in another state."}, "notes": ["A learned potential took the relaxation's first steps, and DFT finished it. No distortion of lower symmetry was looked for, except any that an order of spins or orbitals brings, so the crystal may be unstable against one.", "The hull is built from a list of measured and predicted phases of these elements, in the same method. Most of those were relaxed by a learned potential and then loosely by DFT, which in a few left the potential's cell as it was.", "In our tests the cohesive energies of 22 transition metals missed by 0.4 eV per atom on average, and a compound carries its elements' errors in proportion.", "A label such as Ti1 counts that element's sites, in the structure's order.", "The formation energy is relative to ω-Zr (lower in r²SCAN than its usual form), ω-Ti (lower in r²SCAN than its usual form) and O₂ molecules.", "In a wide-gap oxide of Ti, V, Nb, Ta, Mo or W, the gap in r²SCAN is typically 0 to 15% below the measured edge of absorption, by our tests."], "structure": {"cell": {"a": 9.819, "b": 3.653, "c": 6.625, "beta": 118.86}, "sites": [["Zr", "2a", 0, 0, 0], ["Ti", "2a", 0.1547, 0, 0.6007], ["Ti", "2a", 0.7991, 0, 0.3573], ["O", "2a", 0.2382, 0, 0.3471], ["O", "2a", 0.3344, 0, 0.8723], ["O", "2a", 0.6215, 0, 0.0568], ["O", "2a", 0.6812, 0, 0.5496], ["O", "2a", 0.9464, 0, 0.2632], ["O", "2a", 0.9913, 0, 0.6725]], "relaxed_in": "r²SCAN", "before_relaxation": {"source": "a calculated one from the Alexandria database", "space_group": "Cm", "cell": {"a": 9.925, "b": 3.691, "c": 6.698, "beta": 118.89}, "sites": [["Zr", "2a", 0, 0, 0], ["Ti", "2a", 0.153, 0, 0.5986], ["Ti", "2a", 0.7978, 0, 0.3569], ["O", "2a", 0.2359, 0, 0.3443], ["O", "2a", 0.3322, 0, 0.8678], ["O", "2a", 0.6197, 0, 0.0558], ["O", "2a", 0.6779, 0, 0.5456], ["O", "2a", 0.9426, 0, 0.2592], ["O", "2a", 0.9894, 0, 0.6701]]}}, "values": {"formation_energy_eV_per_atom": -3.42, "energy_above_hull_meV_per_atom": 45, "cohesive_energy_eV_per_atom": 6.99, "band_gap_eV": 3.44, "gap_is_direct": true, "least_direct_gap_eV": 3.44, "density_g_per_cm3": 4.52, "volume_Å3_per_atom": 11.56, "magnetic_order": "none", "dimensions_of_bonding": 3, "is_polar": true, "nearest_neighbours_Å": {"Ti–O": 1.81, "Zr–O": 2.05}, "neighbours": {"Zr": "7 O at 2.05 to 2.36 Å [1 more O at 3.11 Å]", "Ti1": "6 O (4 at 1.81 to 1.90 and 2 at 2.18 to 2.20 Å) [TiO₆ octahedron, uneven bonds, angles 74 to 107°]", "Ti2": "6 O at 1.83 to 2.09 Å [TiO₆ octahedron, uneven bonds, angles 76 to 106°]", "O1": "3 Ti (2 at 1.91 and 1 at 2.20 Å, the nearest two 145° apart) and 1 Zr at 2.36 Å", "O2 and O3": "1 Ti at 1.81 to 1.91 Å and 2 Zr at 2.11 to 2.32 Å", "O4": "3 Ti (2 at 1.90 and 1 at 2.09 Å)", "O5": "2 Ti at 1.83 and 2.18 Å and 1 Zr at 2.05 Å", "O6": "2 Ti at 1.88 and 2.03 Å and 1 Zr at 2.13 Å"}, "shortest_distances_of_other_pairs_Å": {"Ti–Ti": 3.06, "Zr–Ti": 3.29, "Zr–Zr": 3.65}, "lowest_mixture_of_other_formulas": [{"formula": "TiO2", "space_group": "I4_1/amd", "share_of_atoms": 0.667, "formation_energy_eV_per_atom": -3.326, "structure_is_from": "the Materials Project"}, {"formula": "ZrO2", "space_group": "P2_1/c", "share_of_atoms": 0.333, "formation_energy_eV_per_atom": -3.742, "structure_is_from": "the Materials Project"}], "energy_above_that_mixture_meV_per_atom": 45}, "measured": ["Measured on ZrTi2O6 (srilankite, Pbcn): density 4.77 g/cm³."], "notes_on_the_results": {"notes": ["Through its 7 O, Zr shares edges with 2 Zr and 3 Ti, and corners with 5 Ti. Through its 6 O, Ti1 shares edges with 1 Zr and 3 Ti, and corners with 3 Zr and 2 Ti (Ti–O–Ti 148°). Through its 6 O, Ti2 shares edges with 2 Zr and 3 Ti, and corners with 2 Zr and 2 Ti (Ti–O–Ti 145°).", "Another structure of this formula, one from the Materials Project in space group P1, lies 12 meV per atom below the crystal. That structure has a formation energy of −3.432 eV per atom and 10.9 Å³ per atom, and is listed with 36 atoms in its primitive cell. On its own mesh of k-points, that structure's gap is 3.2 eV in r²SCAN.", "The TiO₂ in the mixture lies 14 meV per atom below its usual form, which is in space group P4_2/mnm (COD 9001681).", "No moments survive from a start with parallel spins.", "The band gap is direct, at Γ."]}, "run_times": {"relaxation_and_ground_state": ["The learned potential PET-MAD, first guess at the structure, which DFT may not use (9 atoms): 10 s on 4 vCPUs (AMD EPYC).", "r²SCAN single point, 2 runs (9 atoms): 12 s (108 k-points, spin-polarised) and 12 s (400 k-points) on 4 vCPUs (AMD EPYC).", "r²SCAN relaxation (9 atoms, 108 k-points, 6 steps): 12 s on 4 vCPUs (AMD EPYC).", "r²SCAN single point with band energies, 2 runs (9 atoms, 108 k-points): 7 s (bands at 5 k-points) and 14 s (bands at 178 k-points) on 4 vCPUs (AMD EPYC).", "Together these used 4.5 vCPU-minutes."]}}